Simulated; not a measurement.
{"formula": "K2Ag4S3", "space_group": "C2/m", "property": "point defect", "of": {"defect": "Fe on Ag's site", "site": ["Ag", "4i", 0.4868, 0, 0.6223]}, "method": {"name": "HSE06 supercell at one k-point, with the atoms held where r²SCAN left them after a search in PBEsol, and corrected for its size", "program": "VASP 6.6.1, with our DFT code for the band gap and the permittivities, and pydefect 0.10.1 for the correction", "known_error": "Twelve levels of V to Ni in five semiconductors, none an oxide or halide, lay 0.2 eV too near the valence band on average and up to 0.75."}, "notes": ["VASP then ran HSE06 on four of the defect's structures and on the perfect cell, with the atoms held. Those are the states that were stable in r²SCAN or might become so, with any other spin that lay lowest in PBEsol but that neither of the two could hold, and the hybrid hasn't tested any other charge. The valence-band top is the perfect cell's highest level, moved by r²SCAN's step from its k-point to the true top, and the gap of 0.9 eV is HSE06's by our DFT code.", "Only the nearest neighbours are listed, so longer bonds may be left out.", "The remaining notes are on the crystal's structure and ground state.", "r²SCAN puts Cu's and Ag's filled d levels too high, so such a compound's gap is typically 0.6 to 1.1 eV too narrow, and can close."], "caution": "Some of these results are doubtful; see the notes after them.", "values": {"host_band_gap_eV": 0.88, "stable_charges": [2, 1, 0], "further_charges_may_be_stable": true, "transition_levels": [{"charges": "+2/+1", "above_valence_band_eV": 0.11, "below_conduction_band_eV": 0.76}, {"charges": "+1/0", "above_valence_band_eV": null, "below_conduction_band_eV": null}]}, "structure": {"cell": {"a": 17.573, "b": 4.265, "c": 11.586, "beta": 108.25}, "sites": [["K", "4i", 0.1679, 0, 0.3404], ["K", "4i", 0.3134, 0, 0.1587], ["Ag", "4i", 0.092, 0, 0.0111], ["Ag", "4i", 0.0888, 0, 0.5848], ["Ag", "4i", 0.4777, 0, 0.8677], ["Ag", "4i", 0.4868, 0, 0.6223], ["S", "4i", 0.0332, 0, 0.7753], ["S", "4i", 0.3378, 0, 0.886], ["S", "4i", 0.354, 0, 0.4595]], "relaxed_in": "r²SCAN", "starting_structure": "a measured one from the Crystallography Open Database"}, "ground_state": {"method": "r²SCAN", "program": "our DFT code", "energy_above_hull_meV_per_atom": 0, "magnetic_order": "none"}, "notes_on_the_results": {"notes": ["Charges from +3 to −1 were calculated, in a supercell of 54 atoms whose images lie 10.9 Å apart. There, at one mean-value k-point, away from Γ, VASP relaxed 31 defect structures with PBEsol, and then, with r²SCAN, the best at each charge that the defect held. A relaxation stops, often at its first step in the second functional, once it is predicted to gain under 4 meV more in the first or 8 meV in the second, and that gain is counted. One that runs out of steps may have up to 50 meV left. The size correction (after Kumagai and Oba) uses a static permittivity of 8 to 22 by axis, from our DFT code's perturbation theory with r²SCAN. That functional gives this crystal a direct gap of only 0.38 eV, so the permittivity is a rough one, from a coarse k-mesh that avoids the points of high symmetry. Of three sites it is on the one that is lowest at a charge of +1, by 0.08 and 0.12 eV in PBEsol. Its other charges were started only there, and on another site its levels may differ. Of the four sites that Ag has, only three were calculated.", "As the Fermi level rises through the gap, the defect's charge goes from +2 to +1, then 0. (+2/+1) lies 0.11 eV above the valence-band top and 0.76 eV below the conduction-band bottom. (+1/0) isn't settled: at a charge of 0, a further electron may well be held like the one before it, but this method can't show by how much. It isn't known whether the defect can turn negative.", "Counting from the valence-band top, the study from r²SCAN's energies, in the same gap, has (+2/+1) at 0.44 eV; (+1/0) not settled.", "At a charge of +1, with four unpaired electrons and 93% of the atoms' spin on one Fe, it has 4 S at 2.30 to 2.54 Å and 4 Ag at 2.81 to 3.05 Å, where Ag had 3 S at 2.50 to 2.73 Å and 4 Ag at 2.90 to 3.01 Å, and lies 0.4 Å off the site. At a charge of +2, with five unpaired electrons and 82% of the atoms' spin on one Fe, it has 4 S at 2.27 to 2.37 Å and 4 Ag at 2.86 to 3.14 Å, where Ag had 3 S at 2.50 to 2.73 Å and 4 Ag at 2.90 to 3.01 Å, and lies 0.5 Å off the site, and 2 S atoms have moved 0.6 to 0.7 Å towards the defect's site.", "In HSE06 some of the charge is in a band at a charge of 0 and −1, so those are left out.", "Where Fe has a partly filled d or f shell, its levels are less sure, since its structures and spins come from semilocal functionals, and a hybrid too can misplace such a shell. That near the valence-band top, and at so high a charge, (+2/+1) may not lie in the gap at all, given the error of the correction for the cell's size.", "These further numbers aren't settled. A state at a charge of 0 isn't counted, since some of the charge is in a band. If it is counted, then by HSE06's own states, at +2, +1, 0 and −1, (+1/0) lies 0.19 eV inside the conduction band. The energy of so spread an electron depends on the cell. At its one k-point, the perfect crystal's lowest empty level lies 0.42 eV above the conduction-band bottom, and the electron gains up to 0.11 eV by exchange with itself."]}, "run_times": {"this_property": ["Our DFT code, r²SCAN single point (18 atoms, 36 k-points): 22 s on 4 vCPUs (Intel Xeon).", "Our DFT code, HSE06 single point, 2 runs (18 atoms, 60 k-points): 3.1 to 3.4 min each on 32 vCPUs (Intel Xeon).", "Our DFT code, r²SCAN single point with band energies (18 atoms, 60 k-points, bands at 4 k-points): 51 s on 4 vCPUs (Intel Xeon).", "Our DFT code, r²SCAN DFPT permittivity and Born charges with their ground state (18 atoms, 25 k-points): 9.2 min on 16 vCPUs (Intel Xeon).", "Our DFT code, r²SCAN DFPT Γ-point phonons with their ground state (18 atoms, 25 k-points): 14 min on 16 vCPUs (AMD EPYC).", "pydefect, finite-size charge corrections, 34 runs: 1 to 4 s each on 4 vCPUs, summing to 79 s.", "Its runs, timed or not, include those on the perfect crystal, and the semilocal search for the defect's structures."]}}